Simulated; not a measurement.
{"formula": "SrAs", "space_group": "Pbca", "property": "spin–orbit splittings at the band edges", "method": {"name": "r²SCAN with spin–orbit coupling", "program": "dft", "known_error": "In our tests on 11 semiconductors with no atom heavier than tellurium, r²SCAN's split-off energies were typically 5% under the measured ones (in Carrier and Wei, arXiv:cond-mat/0403409), while its gaps are usually too narrow, and its spin splittings have had only one test against measurement (Sakano et al., arXiv:1205.3005)."}, "notes": ["The bands, and so the gap, were made self-consistent with spin–orbit coupling, with no atom moved.", "The crystal has an inversion, which with time reversal keeps every level twofold, so no band's spins are split.", "Coordinates of k are in the reciprocal axes of the conventional cell."], "caution": "The crystal's structure or ground state is in some doubt; see the notes after the results.", "values": {"r²SCAN_gap_without_the_coupling_eV": 0.92, "r²SCAN_gap_with_the_coupling_eV": 0.91, "valence_top_at": "Γ", "conduction_bottom_at": "near k = (0, 0, 0.42)", "valence_spin_splitting_meV": 0, "valence_spin_splitting_coefficient_α_eV_Å": 0, "conduction_spin_splitting_meV": 0, "conduction_spin_splitting_coefficient_α_eV_Å": 0}, "structure": {"cell": {"a": 5.923, "b": 8.264, "c": 9.838}, "sites": [["Sr", "8c", 0.1257, 0.1892, 0.1185], ["As", "8c", 0.1295, 0.0263, 0.402]], "relaxed_in": "r²SCAN+rVV10", "starting_structure": "a calculated one from the Alexandria database"}, "ground_state": {"method": "r²SCAN+rVV10", "program": "dft", "energy_above_hull_meV_per_atom": 81, "magnetic_order": "none"}, "notes_on_the_results": {"notes": ["Without the coupling, neither edge is a threefold level that lies clear of the other bands, so no split-off energy is given.", "The remaining notes are on the crystal's structure and ground state.", "The crystal lies 81 meV per atom above another structure of this formula, one from the Materials Project in space group P-62m.", "At its size, the gap in r²SCAN+rVV10 is typically 20 to 40% too narrow, by our tests, and can be under half the real one."]}, "run_times": {"this_property": ["r²SCAN single point, 2 runs (16 atoms): 12 s (24 k-points) and 20 s (90 k-points) on 4 vCPUs (Intel Xeon).", "r²SCAN single point with band energies (16 atoms, 54 k-points, bands at 73 k-points): 35 s on 16 vCPUs (Intel Xeon).", "r²SCAN single point with band energies, 2 runs (16 atoms, 54 k-points): 21 s (bands at 7 k-points) and 31 s (bands at 14 k-points) on 4 vCPUs (Intel Xeon).", "r²SCAN+SOC single point with band energies (16 atoms, 36 k-points, with a search for the band edges over many further k-points): 37 s on 16 vCPUs (Intel Xeon).", "Together these used 25 vCPU-minutes."]}}